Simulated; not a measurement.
{"formula": "CaSeO4", "space_group": "Cmcm", "property": "effective masses", "method": {"name": "r²SCAN without spin–orbit coupling or phonons, as the bare bands' conductivity masses, averaged over each edge's carriers at 300 K", "program": "The DFT code and BoltzTraP2 26.3.1", "known_error": "We have no test on bands as narrow as its holes', whose masses depend strongly on the functional, and whose real carriers often hop as small polarons, while in our tests the electrons' masses of 12 semiconductors were 8% off HSE06's."}, "notes": ["A carrier's mass is the harmonic mean over directions.", "The distance to the next band is the least at one k-point, among the states within 0.1 eV of the edge.", "Coordinates of k are in the reciprocal axes of the conventional cell.", "The remaining notes are on the crystal's structure and ground state.", "The gap in r²SCAN is typically 20 to 30% too narrow, by our tests."], "structure": {"cell": {"a": 7.233, "b": 6.424, "c": 7.197}, "sites": [["Ca", "4c", 0, 0.1376, 0.25], ["Se", "4c", 0, 0.6446, 0.25], ["O", "8f", 0, 0.1971, 0.5706], ["O", "8g", 0.1817, 0.491, 0.25]], "relaxed_in": "r²SCAN", "starting_structure": "a calculated one from the Open Quantum Materials Database"}, "values": {"electron_mass_mₑ": 0.61, "electron_masses_by_direction_mₑ": {"along c": 0.58, "along b": 0.59, "along a": 0.68}, "electron_density_of_states_mass_mₑ": 0.6, "effective_density_of_conduction_states_at_300_K_per_cm3": 1.2e+19, "conduction_bottom_at": "Γ", "distance_to_the_next_conduction_band_eV": 0.98, "hole_mass_mₑ": 3.6, "hole_masses_by_direction_mₑ": {"along a": 1.9, "along b": 4.5, "along c": 9.8}, "hole_density_of_states_mass_mₑ": 5.1, "effective_density_of_valence_states_at_300_K_per_cm3": 2.9e+20, "valence_top_at": "zone-boundary point k = (1, 0, 0)", "distance_to_the_next_valence_band_eV": 0.0}, "ground_state": {"method": "r²SCAN", "program": "dft", "energy_above_hull_meV_per_atom": 0, "magnetic_order": "none"}, "run_times": {"this_property": ["r²SCAN single point with band energies (12 atoms, 72 k-points, bands at 64 k-points): 16 s on 4 vCPUs (AMD EPYC).", "r²SCAN single point with band energies, 4 runs (12 atoms, 72 k-points): from 8 s (bands at 242 k-points) to 15 s (bands at 284 k-points) on 16 vCPUs (AMD EPYC), summing to 44 s.", "BoltzTraP2, band interpolation and Boltzmann transport (12 atoms, 5 bands, 550 irreducible k-points): 8 s on 4 vCPUs (AMD EPYC).", "Together these used 13 vCPU-minutes."]}}